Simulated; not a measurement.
{"formula": "Mg2GaSbO6", "space_group": "R3", "property": "band gap under pressure", "method": {"name": "r²SCAN, from cells of slightly less and more volume with the shape and atoms relaxed, at 0 K", "program": "dft", "known_error": "In our tests of r²SCAN on nine mostly stiff crystals without moments, the gap's dE/d ln V was on average 1.0 eV from the measured one and its dE/dP 7 meV per GPa, though a soft crystal's error per GPa can be many times that."}, "notes": ["The slopes leave out spin–orbit coupling, which can change them.", "The remaining notes are on the crystal's structure and ground state.", "The gap in r²SCAN is typically 20 to 30% too narrow, by our tests."], "values": {"gap_slope_with_pressure_meV_per_GPa": 49.7, "gap_slope_with_log_volume_eV": -9.14, "least_direct_gap_slope_with_log_volume_eV": -9.2, "hydrostatic_bulk_modulus_GPa": 184}, "structure": {"cell": {"a": 5.124, "c": 13.675}, "sites": [["Mg", "3a", 0, 0, 0], ["Mg", "3a", 0, 0, 0.497], ["Ga", "3a", 0, 0, 0.2114], ["Sb", "3a", 0, 0, 0.7055], ["O", "9b", 0.0425, 0.6858, 0.2749], ["O", "9b", 0.0426, 0.3545, 0.7745]], "relaxed_in": "r²SCAN", "starting_structure": "a calculated one, made by putting other elements into a structure from the Materials Project or the Crystallography Open Database and relaxing it with the learned potential PET-OMat"}, "ground_state": {"method": "r²SCAN", "program": "dft", "energy_above_hull_meV_per_atom": 28, "band_gap_eV": 3.44, "band_gap_with_spin_orbit_eV": 3.44, "magnetic_order": "none"}, "notes_on_the_results": {"notes": ["With 2% less and more volume (steps of 0.02 in ln V), and the shape and atoms relaxed, the pressure changes by +3.84 and −3.51 GPa, which is a bulk modulus of 184 GPa. Each 1% of volume changes a by 0.31% and c by 0.37%.", "The r²SCAN gap changes by +185 meV when squeezed and by −181 meV when stretched, so dE/d ln V is −9.14 eV and dE/dP is 49.7 meV per GPa.", "The least direct gap changes by +186 meV when squeezed and by −182 meV when stretched, so its dE/d ln V is −9.20 eV and its dE/dP is 50.1 meV per GPa."]}, "run_times": {"this_property": ["r²SCAN relaxation in a fixed cell, 5 runs (10 atoms, 432 k-points): from 7 s (1 step) to 13 s (5 steps) on 16 vCPUs (AMD EPYC), summing to 50 s.", "r²SCAN single point with band energies, 3 runs (10 atoms, 98 k-points, bands at 42 k-points): 8 to 10 s each on 4 vCPUs (AMD EPYC), summing to 28 s.", "Together these used 15 vCPU-minutes."]}}